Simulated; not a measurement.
{"formula": "Cs3Bi3PaSe8", "space_group": "R-3m", "property": "relaxed structure and formation energy", "method": {"name": "r²SCAN+rVV10", "program": "dft", "known_error": "On compounds of Pa to Cm in our tests, with or without rVV10, it missed over 50 measured formation enthalpies by 0.07 to 0.08 eV per atom and 147 volumes by 2.2% on average. Its competing phases and elements may have used any of our builds. Put on one zero, their energies agreed within 0.13 meV per atom in nine of ten, but about one magnetic run in fifty ended in another state."}, "notes": ["A learned potential took the relaxation's first steps, and DFT finished it. No distortion of lower symmetry was looked for, except any that an order of spins or orbitals brings, so the crystal may be unstable against one.", "The values with spin–orbit coupling rest on a further run, with no atom moved and the spins started along c. All the others leave it out. With Pa to Cm we haven't tested the coupling's effect on the formation energy against measurement, and it can differ much between functionals and between programs.", "The hull is built from a list of measured and predicted phases of these elements, in the same method. Most of those were relaxed by a learned potential and then loosely by DFT, which in a few left the potential's cell as it was.", "In our tests the cohesive energies of Th to Cm missed by up to 1 eV per atom.", "Without spin–orbit coupling, which lowers free atoms of Tl, Pb, Bi and Po, the cohesive energy is too high.", "A label such as Se1 counts that element's sites, in the structure's order.", "Our list of phases has no other structure of this formula, so none was compared.", "Few compounds of Pa have been made, so a missing competing phase is likelier than usual.", "A partly filled 5f shell has several states in r²SCAN, and a calculation can end in one that is up to 0.1 eV per atom above the lowest, with another gap and another ranking of the magnetic orders.", "The moments on protactinium are the spins alone, without the orbital moment, which opposes the spin and is usually as large or larger. The real moments on protactinium, and their order, may be quite different, or they may vanish.", "Protactinium has no stable isotope, so this crystal is radioactive.", "Its gap is called direct or indirect in the zone of the magnetic cell, which is twice as large as the crystal's primitive cell and folds its bands. r²SCAN puts the filled 5f levels of protactinium too high and the empty ones too low, so the real gap may be much wider than r²SCAN's.", "With spin–orbit coupling a gap in r²SCAN+rVV10 is usually too narrow, so it needn't be nearer the real one than the gap without.", "r²SCAN+rVV10 can choose the wrong magnetic order, or give one to a crystal that really has none."], "caution": "Some of these results are doubtful; see the notes after them.", "structure": {"cell": {"a": 8.496, "c": 25.472}, "sites": [["Cs", "9d", 0.5, 0, 0.5], ["Bi", "9e", 0.5, 0, 0], ["Pa", "3a", 0, 0, 0], ["Se", "6c", 0, 0, 0.2689], ["Se", "18h", 0.163, 0.837, 0.0629]], "relaxed_in": "r²SCAN+rVV10", "before_relaxation": {"source": "a calculated one from the Alexandria database", "space_group": "R-3m", "cell": {"a": 8.646, "c": 25.7}, "sites": [["Cs", "9d", 0.5, 0, 0.5], ["Bi", "9e", 0.5, 0, 0], ["Pa", "3a", 0, 0, 0], ["Se", "6c", 0, 0, 0.2699], ["Se", "18h", 0.1612, 0.8388, 0.0616]]}}, "values": {"formation_energy_eV_per_atom": -1.074, "energy_above_hull_meV_per_atom": 21, "cohesive_energy_eV_per_atom": 3.64, "band_gap_eV": 0.37, "gap_is_direct": false, "least_direct_gap_eV": 0.42, "density_g_per_cm3": 5.91, "volume_Å3_per_atom": 35.38, "magnetic_order": "antiferromagnetic", "kind_of_order_is_decided_in_this_method": false, "net_moment_μB_per_formula_unit": 0.0, "formation_energy_with_spin_orbit_eV_per_atom": -1.013, "band_gap_with_spin_orbit_eV": 0.0, "dimensions_of_bonding": 3, "is_polar": false, "nearest_neighbours_Å": {"Pa–Se": 2.88, "Bi–Se": 2.95, "Cs–Se": 3.58}, "neighbours": {"Cs": "6 Se (2 at 3.58 and 4 at 3.59 Å)", "Bi": "6 Se at 2.95 Å [BiSe₆ octahedron, angles 85 to 95°]", "Pa": "6 Se at 2.88 Å [PaSe₆ octahedron]", "Se1": "3 Bi at 2.95 Å and 3 Cs at 3.58 Å", "Se2": "1 Pa at 2.88 Å, 2 Bi at 2.95 Å and 2 Cs at 3.59 Å"}, "lowest_mixture_of_other_formulas": [{"formula": "CsBiSe2", "space_group": "R-3m", "share_of_atoms": 0.356, "formation_energy_eV_per_atom": -0.924, "structure_is_by_analogy": true}, {"formula": "CsPaSe3", "space_group": "Pm-3m", "share_of_atoms": 0.333, "formation_energy_eV_per_atom": -1.641, "structure_is_from": "OQMD"}, {"formula": "Cs2Bi4Se7", "space_group": "P2_1/m", "share_of_atoms": 0.289, "formation_energy_eV_per_atom": -0.76, "structure_is_from": "the Materials Project"}, {"formula": "Bi", "share_of_atoms": 0.022}], "energy_above_that_mixture_meV_per_atom": 21}, "notes_on_the_results": {"notes": ["Through its 6 Se, Bi shares edges with 4 Bi and 2 Pa. Through its 6 Se, Pa shares edges with 6 Bi. That count leaves out Cs.", "The formation energy is relative to bcc Cs, rhombohedral Bi, tetragonal Pa and trigonal Se.", "The magnetic order is undecided, since the lowest states are too close to rank with confidence. The spins lie 8.5 Å or more apart and hardly couple, so they would be paramagnetic at all but the lowest temperatures.", "With spin–orbit coupling any gap is at most 0.01 eV."]}, "run_times": {"relaxation_and_ground_state": ["The learned potential PET-MAD, first guess at the structure, which DFT may not use (15 atoms): 13 s on 4 vCPUs (AMD EPYC).", "r²SCAN+rVV10 single point (15 atoms, 25 k-points, spin-polarised): 94 s on 4 vCPUs (Intel Xeon).", "r²SCAN+rVV10 relaxation (15 atoms, 50 k-points, spin-polarised, 6 steps): 3.2 min on 16 vCPUs (Intel Xeon).", "r²SCAN+rVV10 single point, 4 runs (spin-polarised): from 9 s (15 atoms, 128 k-points) to 21 s (30 atoms, 18 k-points, light settings) on 16 vCPUs, summing to 58 s.", "r²SCAN+rVV10 single point, 4 runs (15 atoms, light settings): from 21 s (25 k-points) to 34 s (25 k-points, spin-polarised) on 4 vCPUs (Intel Xeon), summing to 1.7 min.", "r²SCAN+rVV10 relaxation, 2 runs (spin-polarised, 2 steps): 25 s (15 atoms, 108 k-points) and 66 s (30 atoms, 54 k-points) on 16 vCPUs (Intel Xeon).", "r²SCAN+rVV10 single point with band energies, 3 runs (30 atoms, spin-polarised): from 26 s (12 k-points, bands at 13 k-points) to 2.6 min (54 k-points, bands at 77 k-points) on 16 vCPUs (Intel Xeon), summing to 4.5 min.", "r²SCAN+rVV10+SOC single point with band energies (30 atoms, 12 k-points, bands at 13 k-points): 3.5 min on 16 vCPUs (Intel Xeon).", "Together these used 3.9 vCPU-hours."]}}